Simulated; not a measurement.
{"formula": "MgInGa6", "space_group": "P4/mmm", "property": "Bader charges", "method": {"name": "r²SCAN, with Bader's analysis of the density", "program": "our DFT code", "known_error": "In our tests on over 100 crystals, our DFT code's and VASP's mean charges of an element differed by 0.01 e in the median, and by about 0.3 e at most, in perchlorates, where our DFT code's match a calculation with all the electrons."}, "notes": ["Sites are numbered by element in the order of the structure's list, and are given only where an element's atoms differ by 0.05 e or more.", "A Bader charge is not an oxidation state: in a salt it's usually smaller, and in an alloy it also counts how the atoms share the space.", "Our own script averages the atoms' charges, and gives any maximum of the density on a bond between two like atoms of a non-metal or metalloid to those atoms.", "Electrons between the atoms, as in an electride, count as an atom's unless the density has a maximum there."], "structure": {"cell": {"a": 4.232, "c": 8.484}, "sites": [["Mg", "1a", 0, 0, 0], ["In", "1b", 0, 0, 0.5], ["Ga", "1c", 0.5, 0.5, 0], ["Ga", "1d", 0.5, 0.5, 0.5], ["Ga", "4i", 0, 0.5, 0.2386]], "relaxed_in": "r²SCAN", "starting_structure": "a calculated one from the Alexandria database"}, "values": {"mean_charges_e": {"Mg": 1.56, "In": 0.23, "Ga": -0.3}, "charges_of_unlike_sites_e": {"Ga1": -0.47, "Ga2": -0.07, "Ga3": -0.31}, "mean_basin_volumes_Å3": {"Mg": 6.5, "In": 21.0, "Ga": 20.8}}, "ground_state": {"method": "r²SCAN", "program": "our DFT code", "energy_above_hull_meV_per_atom": 119, "magnetic_order": "none"}, "run_times": {"this_property": ["Our DFT code, r²SCAN single point with Bader charges (8 atoms, 576 k-points): 19 s on 4 vCPUs (AMD EPYC)."]}}